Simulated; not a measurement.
{"formula": "La2Cu3ZnAl4", "space_group": "P-4m2", "property": "electric field gradients and quadrupole couplings", "method": {"name": "r²SCAN", "program": "dft", "known_error": "In our tests on 74 crystals, 83 quadrupole couplings of various elements lay typically 10% from the measured ones, and within 25% four times in five, though small ones can be far off."}, "notes": ["The gradients are for atoms at rest. Vzz is the tensor's principal value of largest size. A coupling is the size of eQVzz/h, for the isotope's tabulated quadrupole moment Q (Stone, IAEA, INDC(NDS)-0833, 2021). A site's number counts its element's sites in the structure's order.", "At La, Zn, Al1, Al2 and Al3, a coarser mesh of k-points may change the gradient by up to a quarter, or by 0.04 × 10²¹ V/m² where it is small."], "values": {"sites": {"La": {"Vzz_1e21_V_per_m2": 6.73, "asymmetry": 0.23, "isotope": "139La", "quadrupole_coupling_size_MHz": 33.5, "highest_NQR_line_MHz": 7.15}, "Cu1": {"Vzz_1e21_V_per_m2": -2.13, "asymmetry": 0.0, "Vzz_axis": "along c", "isotope": "63Cu", "quadrupole_coupling_size_MHz": 11.3, "highest_NQR_line_MHz": 5.66}, "Cu2": {"Vzz_1e21_V_per_m2": 1.09, "asymmetry": 0.17, "Vzz_axis": "along c (towards a neighbouring Al)", "isotope": "63Cu", "quadrupole_coupling_size_MHz": 5.8, "highest_NQR_line_MHz": 2.91}, "Zn": {"Vzz_1e21_V_per_m2": -3.92, "asymmetry": 0.0, "isotope": "67Zn", "quadrupole_coupling_size_MHz": 11.6, "highest_NQR_line_MHz": 3.47}, "Al1": {"Vzz_1e21_V_per_m2": -0.94, "asymmetry": 0.0, "isotope": "27Al", "quadrupole_coupling_size_MHz": 3.33, "highest_NQR_line_MHz": 0.998}, "Al2": {"Vzz_1e21_V_per_m2": -0.78, "asymmetry": 0.0, "isotope": "27Al", "quadrupole_coupling_size_MHz": 2.75, "highest_NQR_line_MHz": 0.824}, "Al3": {"Vzz_1e21_V_per_m2": 0.45, "asymmetry": 0.02, "isotope": "27Al", "quadrupole_coupling_size_MHz": 1.59, "highest_NQR_line_MHz": 0.477}}}, "structure": {"cell": {"a": 4.298, "c": 10.274}, "sites": [["La", "2g", 0, 0.5, 0.2482], ["Cu", "1a", 0, 0, 0], ["Cu", "2g", 0, 0.5, 0.6264], ["Zn", "1b", 0.5, 0.5, 0], ["Al", "1c", 0.5, 0.5, 0.5], ["Al", "1d", 0, 0, 0.5], ["Al", "2g", 0, 0.5, 0.8676]], "relaxed_in": "r²SCAN", "starting_structure": "a calculated one from the Alexandria database"}, "ground_state": {"method": "r²SCAN", "program": "dft", "energy_above_hull_meV_per_atom": 31, "magnetic_order": "none"}, "notes_on_the_results": {"notes": ["By Löwdin's projections, Cu1's d orbitals hold 9.71 electrons, and dxy + dx²−y² − (dxz + dyz)/2 − dz² is +0.02, with z along the axis of Vzz; Cu2's d orbitals hold 9.68 electrons, and dxy + dx²−y² − (dxz + dyz)/2 − dz² is 0.00, with z along the axis of Vzz. These counts move charge from anions to cations, so they compare only between sites with like neighbours, and to about 0.03 electron. A positive imbalance makes Vzz more positive, but uneven p orbitals, which aren't counted, often outweigh it."]}, "run_times": {"this_property": ["r²SCAN single point with electric field gradients (10 atoms, 2,048 k-points): 28 s on 16 vCPUs (AMD EPYC).", "r²SCAN single point with electric field gradients (10 atoms, 968 k-points): 41 s on 4 vCPUs (AMD EPYC).", "r²SCAN single point (10 atoms, 486 k-points): 34 s on 4 vCPUs (AMD EPYC).", "Together these used 12 vCPU-minutes."]}}